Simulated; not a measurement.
{"material": "TiPdGe on Ge(111)", "family": "metallic compounds on silicon and germanium", "design": {"semiconductor": "Ge", "face": "(111)", "contact": "TiPdGe"}, "name": "TiPdGe on Ge(111)", "semiconductor": "Ge", "semiconductor_face": "(111)", "contact": "TiPdGe", "contact_structure": "relaxed from COD 8102974", "contact_space_group": "P-62m", "spin": "none, so any magnetic order is left out", "terminating_element": null, "segregated_element": null, "method": "Periodic cells of alternating semiconductor and contact, each with two interfaces and its own orientation of the contact, which takes the strain. The learned potential PET-MAD chose each cell's endings and arrangement. Our DFT code then relaxed all but the semiconductor's middle in r²SCAN (PAW, 480 eV). A barrier joins r²SCAN's Fermi level to the bulk's HSE06 band edges through the electrostatic potential in that middle, with spin–orbit coupling in the valence edge. It and the interface energy are means of the cell's two interfaces. The interface energy is against the bulk semiconductor and the strained contact, whose strain energy is the learned potential's, at the chemical potentials given, which are in the middle of any range that is left free, and against the pure element for any added atoms. That with no reservoir has each cell at the potentials that favour it least, of those that the two crystals allow. A relaxation has settled once its forces are under 0.12 eV/Å and the next step promises under 0.03 eV, or once they are under 0.35 eV/Å and two steps have gained under 0.03 eV.", "check_against_measurements": {"summary": "This method failed its comparison with measurements on such contacts. Against published barriers of 12 compound contacts on Si and Ge, half of them sputtered nitrides and most with one reading, it was 0.30 eV off (root mean square). The difference between two contacts was 0.36 eV off, which is worse than the 0.26 eV of predicting none, and had the right sign in only 7 of 18 pairs that differ by 0.2 eV or more. Three of the nitrides, including the worst miss, had an amorphous layer at the interface, which the calculation lacks, but it fails without them too. SiGe and interface energies are unchecked. So these values are this method's, and aren't known to be a real contact's.", "properties": {}}, "known_limit": "In the comparison with measurements, six of the seven contacts on Ge whose electron barriers were calculated under 0.35 eV measure 0.49 to 0.60 eV. So a low calculated electron barrier on Ge, or a high one for holes, is probably not a real contact's.", "notes": ["every interface is clean and at 0 K; the search lets the outer 3 to 4 Å of each crystal mix, which for a reactive metal can take up most or all of the contact, as that may be only 11 Å thick", "the search is short and can miss the lowest arrangement, and the barriers have no image lowering or band bending", "the k-mesh is shifted to leave out the zone's centre, so states at a band's very edge aren't sampled; a negative barrier means that the Fermi level lies in the band, and its size is rough", "VASP supplied the band edges' small steps from the k-mesh to the true extrema, and the spin–orbit shift"], "caution": "Some of these results are doubtful; see the notes after them.", "electron_barrier_eV": 0.67, "hole_barrier_eV": -0.02, "hse06_band_gap_eV": 0.65, "interface_energy_J_per_m2": 0.87, "interface_energy_with_no_reservoir_J_per_m2": 1.21, "values_are": "means over the cells", "cells_without_a_result": 0, "barrier_standard_error_eV": 0.08, "barrier_standard_error_is": "from the difference between a cell's two interfaces", "chemical_potentials_against_the_elements_eV": {"Ge": 0.0, "Ti": -1.07, "Pd": -1.07}, "cells": [{"contact_face": "(0001)", "contact_strains_percent": [5.4, 5.4], "area_angstrom2": 41.8, "formula": "Ge62Pd14Ti13", "electron_barrier_eV": 0.63, "hole_barrier_eV": 0.02, "interface_energy_J_per_m2": 0.77, "rough_electron_barriers_at_the_semiconductors_upper_and_lower_faces_from_the_field_in_its_middle_eV": [0.42, 0.85], "k_mesh": [4, 4, 1], "largest_force_eV_per_angstrom": 0.09, "relaxation_settled": true, "thickest_mixed_layer_angstrom": 0.0, "contact_atoms": 41, "contact_atoms_over_3.6_angstrom_from_the_semiconductors": 31, "structure_from_the_learned_potential": {"lattice_angstrom": [[0.0, 6.951, 0.0], [-6.02, -3.476, 0.0], [2.516, -1.047, 42.333]], "species": ["Ge", "Ti", "Ti", "Ti", "Pd", "Pd", "Pd", "Ge", "Ge", "Ge", "Ge", "Ge", "Ge", "Ge", "Ge", "Ge", "Ge", "Ge", "Ge", "Ge", "Ge", "Ge", "Ge", "Ge", "Ge", "Ge", "Ge", "Ge", "Ge", "Ge", "Ge", "Ge", "Ge", "Ge", "Ge", "Ge", "Ge", "Ge", "Ge", "Ge", "Ge", "Ge", "Ge", "Ge", "Ge", "Ge", "Ge", "Ge", "Ge", "Ge", "Ge", "Ge", "Ge", "Ge", "Ge", "Ge", "Ge", "Ti", "Ge", "Ge", "Pd", "Pd", "Ti", "Ti", "Ti", "Ge", "Ge", "Pd", "Pd", "Ge", "Pd", "Ti", "Ti", "Ti", "Ge", "Ge", "Pd", "Pd", "Ge", "Pd", "Ti", "Ti", "Ti", "Ge", "Ge", "Pd", "Pd", "Ge", "Pd"], "cartesian_positions_angstrom": [[-0.324, 2.464, -16.188], [-0.181, 5.28, -15.987], [-2.65, 0.987, -15.989], [-3.669, 4.423, -15.97], [-1.768, 3.335, -14.433], [-0.113, 0.639, -14.548], [-4.632, -0.229, -14.598], [-2.149, -1.027, -14.216], [-4.198, 2.361, -14.214], [-5.98, -1.166, -12.289], [-2.0, 5.804, -11.786], [-4.009, 2.317, -11.785], [-1.913, 3.432, -11.133], [-4.074, -0.039, -11.085], [-6.008, -3.388, -11.092], [-1.971, 3.46, -8.645], [-4.03, -0.014, -8.615], [-6.012, -3.447, -8.619], [-3.989, 4.623, -7.788], [-6.016, 1.173, -7.787], [-2.013, 1.155, -7.787], [-2.007, 1.158, -5.325], [-4.013, -2.317, -5.325], [0.0, 4.634, -5.325], [0.0, 2.317, -4.506], [-2.007, 5.793, -4.506], [-4.013, 2.317, -4.506], [0.0, 2.317, -2.048], [-2.007, -1.158, -2.048], [-4.013, 2.317, -2.048], [-4.013, 0.0, -1.229], [0.0, 6.951, -1.229], [-2.007, 3.476, -1.229], [-4.013, 0.0, 1.229], [0.0, 0.0, 1.229], [-2.007, 3.476, 1.229], [-2.007, 1.158, 2.048], [-4.013, 4.634, 2.048], [0.0, 4.634, 2.048], [-2.007, 1.158, 4.506], [-4.013, -2.317, 4.506], [0.0, 4.634, 4.506], [0.0, 2.317, 5.325], [-2.007, 5.793, 5.325], [-4.013, 2.317, 5.325], [-4.004, 2.298, 7.789], [-0.013, 2.34, 7.788], [-2.006, 5.796, 7.791], [-5.999, 3.492, 8.563], [-2.032, 3.49, 8.641], [-4.015, -0.025, 8.646], [-6.023, 3.485, 11.005], [-2.157, 3.483, 11.13], [-4.09, -0.12, 11.136], [-2.043, 1.097, 11.812], [-0.082, 4.65, 11.81], [-4.179, -2.405, 12.278], [-2.213, -1.256, 13.775], [-1.737, 1.382, 14.233], [-5.712, 1.303, 14.229], [-3.808, 3.067, 14.543], [-5.284, -1.329, 14.55], [-0.387, -0.211, 15.898], [-3.683, 0.724, 15.925], [-1.232, 3.428, 15.932], [-3.31, -1.894, 15.988], [-5.686, 1.31, 17.677], [-5.31, -1.265, 17.521], [-3.759, 3.017, 17.526], [-1.73, 1.394, 17.678], [-2.022, -1.159, 18.026], [-3.732, 0.71, 19.414], [-0.047, -0.002, 19.396], [-1.242, 3.385, 19.422], [-3.826, -2.162, 19.445], [-5.706, 1.368, 21.139], [-5.34, -1.144, 21.285], [-3.684, 2.898, 21.155], [-1.668, 1.354, 21.142], [-2.044, -1.153, 20.942], [-3.644, 0.659, 22.847], [-0.096, -0.065, 22.846], [-1.312, 3.489, 22.849], [-3.565, -2.112, 22.831], [-5.683, 1.352, 24.596], [-5.364, -1.165, 24.329], [-3.694, 2.923, 24.573], [-1.684, 1.366, 24.598], [-2.01, -1.155, 24.672]]}, "structure_relaxed_in_r2scan": {"lattice_angstrom": [[0.0, 6.951, 0.0], [-6.02, -3.476, 0.0], [2.545, -1.04, 42.249]], "species": ["Ge", "Ti", "Ti", "Ti", "Pd", "Pd", "Pd", "Ge", "Ge", "Ge", "Ge", "Ge", "Ge", "Ge", "Ge", "Ge", "Ge", "Ge", "Ge", "Ge", "Ge", "Ge", "Ge", "Ge", "Ge", "Ge", "Ge", "Ge", "Ge", "Ge", "Ge", "Ge", "Ge", "Ge", "Ge", "Ge", "Ge", "Ge", "Ge", "Ge", "Ge", "Ge", "Ge", "Ge", "Ge", "Ge", "Ge", "Ge", "Ge", "Ge", "Ge", "Ge", "Ge", "Ge", "Ge", "Ge", "Ge", "Ti", "Ge", "Ge", "Pd", "Pd", "Ti", "Ti", "Ti", "Ge", "Ge", "Pd", "Pd", "Ge", "Pd", "Ti", "Ti", "Ti", "Ge", "Ge", "Pd", "Pd", "Ge", "Pd", "Ti", "Ti", "Ti", "Ge", "Ge", "Pd", "Pd", "Ge", "Pd"], "cartesian_positions_angstrom": [[-0.387, 2.49, -16.107], [-0.224, 5.235, -15.932], [-2.665, 1.011, -15.932], [-3.728, 4.439, -15.951], [-1.756, 3.313, -14.265], [-0.156, 0.612, -14.562], [-4.668, -0.223, -14.572], [-2.199, -1.041, -14.212], [-4.221, 2.383, -14.212], [-5.969, -1.157, -12.269], [-2.006, 5.81, -11.781], [-4.011, 2.329, -11.783], [-1.909, 3.436, -11.136], [-4.068, -0.029, -11.076], [-6.007, -3.384, -11.094], [-1.967, 3.46, -8.632], [-4.023, -0.006, -8.603], [-6.012, -3.449, -8.615], [-3.984, 4.624, -7.797], [-6.007, 1.171, -7.79], [-2.001, 1.152, -7.788], [-2.007, 1.158, -5.325], [-4.013, -2.317, -5.325], [0.0, 4.634, -5.325], [0.0, 2.317, -4.506], [-2.007, 5.793, -4.506], [-4.013, 2.317, -4.506], [0.0, 2.317, -2.048], [-2.007, -1.158, -2.048], [-4.013, 2.317, -2.048], [-4.013, 0.0, -1.229], [0.0, 6.951, -1.229], [-2.007, 3.476, -1.229], [-4.013, 0.0, 1.229], [0.0, 0.0, 1.229], [-2.007, 3.476, 1.229], [-2.007, 1.158, 2.048], [-4.013, 4.634, 2.048], [0.0, 4.634, 2.048], [-2.007, 1.158, 4.506], [-4.013, -2.317, 4.506], [0.0, 4.634, 4.506], [0.0, 2.317, 5.325], [-2.007, 5.793, 5.325], [-4.013, 2.317, 5.325], [-4.012, 2.301, 7.794], [-0.02, 2.337, 7.794], [-2.017, 5.794, 7.791], [-6.007, 3.482, 8.559], [-2.032, 3.488, 8.643], [-4.016, -0.027, 8.643], [-6.051, 3.46, 11.003], [-2.187, 3.485, 11.14], [-4.097, -0.152, 11.142], [-2.059, 1.089, 11.821], [-0.088, 4.619, 11.827], [-4.225, -2.445, 12.339], [-2.134, -1.243, 13.701], [-1.728, 1.381, 14.251], [-5.695, 1.3, 14.261], [-3.812, 3.07, 14.515], [-5.273, -1.318, 14.535], [-0.32, -0.159, 15.915], [-3.683, 0.732, 15.944], [-1.228, 3.406, 15.965], [-3.302, -1.903, 15.937], [-5.684, 1.335, 17.658], [-5.275, -1.244, 17.507], [-3.725, 3.029, 17.524], [-1.707, 1.382, 17.673], [-2.03, -1.172, 17.99], [-3.732, 0.71, 19.396], [-0.045, -0.002, 19.394], [-1.231, 3.388, 19.403], [-3.834, -2.145, 19.42], [-5.692, 1.362, 21.114], [-5.328, -1.166, 21.294], [-3.684, 2.928, 21.125], [-1.68, 1.354, 21.116], [-2.049, -1.175, 20.904], [-3.632, 0.671, 22.819], [-0.108, -0.079, 22.808], [-1.3, 3.485, 22.81], [-3.549, -2.113, 22.812], [-5.671, 1.365, 24.571], [-5.345, -1.174, 24.288], [-3.665, 2.944, 24.597], [-1.68, 1.357, 24.574], [-2.018, -1.179, 24.664]]}}, {"contact_face": "(11-20)", "contact_strains_percent": [5.4, -6.4], "area_angstrom2": 83.7, "formula": "Ge118Pd18Ti24", "electron_barrier_eV": 0.73, "hole_barrier_eV": -0.07, "interface_energy_J_per_m2": 0.93, "rough_electron_barriers_at_the_semiconductors_upper_and_lower_faces_from_the_field_in_its_middle_eV": [0.85, 0.6], "k_mesh": [4, 2, 1], "largest_force_eV_per_angstrom": 0.041, "relaxation_settled": true, "thickest_mixed_layer_angstrom": 0.0, "contact_atoms": 66, "contact_atoms_over_3.6_angstrom_from_the_semiconductors": 44, "structure_from_the_learned_potential": {"lattice_angstrom": [[0.0, 6.951, 0.0], [-12.04, 0.0, 0.0], [-4.024, 2.963, 38.307]], "species": ["Pd", "Pd", "Pd", "Pd", "Pd", "Pd", "Ge", "Ge", "Ge", "Ge", "Ge", "Ge", "Ti", "Ti", "Ti", "Ti", "Ti", "Ti", "Ge", "Ge", "Ge", "Ge", "Ge", "Ge", "Ge", "Ge", "Ge", "Ge", "Ge", "Ge", "Ge", "Ge", "Ge", "Ge", "Ge", "Ge", "Ge", "Ge", "Ge", "Ge", "Ge", "Ge", "Ge", "Ge", "Ge", "Ge", "Ge", "Ge", "Ge", "Ge", "Ge", "Ge", "Ge", "Ge", "Ge", "Ge", "Ge", "Ge", "Ge", "Ge", "Ge", "Ge", "Ge", "Ge", "Ge", "Ge", "Ge", "Ge", "Ge", "Ge", "Ge", "Ge", "Ge", "Ge", "Ge", "Ge", "Ge", "Ge", "Ge", "Ge", "Ge", "Ge", "Ge", "Ge", "Ge", "Ge", "Ge", "Ge", "Ge", "Ge", "Ge", "Ge", "Ge", "Ge", "Ge", "Ge", "Ge", "Ge", "Ge", "Ge", "Ge", "Ge", "Ge", "Ge", "Ge", "Ge", "Ge", "Ge", "Ge", "Ge", "Ge", "Ge", "Ge", "Ge", "Ge", "Ge", "Ge", "Ge", "Ti", "Ti", "Ti", "Ti", "Ti", "Ti", "Pd", "Pd", "Pd", "Pd", "Pd", "Pd", "Ge", "Ge", "Ge", "Ge", "Ge", "Ge", "Ti", "Ti", "Ti", "Ti", "Ti", "Ti", "Pd", "Pd", "Pd", "Pd", "Pd", "Pd", "Ge", "Ge", "Ge", "Ge", "Ge", "Ge", "Ti", "Ti", "Ti", "Ti", "Ti", "Ti"], "cartesian_positions_angstrom": [[-6.934, 6.903, -15.781], [-7.109, 3.428, -15.782], [-11.474, 3.736, -15.003], [-11.466, 6.643, -15.005], [-2.575, 3.17, -15.0], [-2.565, 0.258, -14.998], [-5.1, 3.428, -14.304], [-8.944, 6.905, -14.304], [-4.979, 6.892, -14.251], [-9.062, 3.415, -14.251], [-0.648, 1.719, -14.109], [-1.349, 5.194, -14.107], [-7.063, 5.166, -13.451], [-6.98, 1.69, -13.447], [-10.305, 1.554, -12.802], [-3.737, 5.027, -12.802], [-3.906, 1.803, -12.672], [-10.123, 5.282, -12.665], [-5.812, 6.893, -11.846], [-8.228, 3.424, -11.849], [-0.526, 4.838, -11.765], [-1.471, 1.358, -11.767], [-5.649, 3.469, -11.436], [-8.387, 0.0, -11.437], [-2.408, 3.537, -10.96], [-11.626, 0.063, -10.958], [-3.518, 6.734, -10.902], [-10.518, 3.259, -10.901], [-8.001, 0.006, -8.839], [-6.036, 3.483, -8.838], [-3.962, 6.936, -8.527], [-2.094, 3.484, -8.538], [-11.945, 0.007, -8.536], [-10.078, 3.458, -8.525], [-8.013, 4.66, -7.87], [-6.028, 1.186, -7.87], [-4.108, 4.613, -7.756], [-9.931, 1.135, -7.756], [-1.959, 1.156, -7.758], [-0.042, 4.632, -7.758], [-6.02, 1.158, -5.325], [-8.027, 4.634, -5.325], [-2.007, 1.158, -5.325], [-4.013, 4.634, -5.325], [-10.033, 1.158, -5.325], [0.0, 4.634, -5.325], [-4.013, 2.317, -4.506], [-6.02, 5.793, -4.506], [0.0, 2.317, -4.506], [-2.007, 5.793, -4.506], [-8.027, 2.317, -4.506], [-10.033, 5.793, -4.506], [-4.013, 2.317, -2.048], [-6.02, 5.793, -2.048], [0.0, 2.317, -2.048], [-2.007, 5.793, -2.048], [-8.027, 2.317, -2.048], [-10.033, 5.793, -2.048], [-2.007, 3.476, -1.229], [-4.013, 6.951, -1.229], [-10.033, 3.476, -1.229], [0.0, 6.951, -1.229], [-6.02, 3.476, -1.229], [-8.027, 6.951, -1.229], [-2.007, 3.476, 1.229], [-4.013, 6.951, 1.229], [-10.033, 3.476, 1.229], [0.0, 6.951, 1.229], [-6.02, 3.476, 1.229], [-8.027, 6.951, 1.229], [0.0, 4.634, 2.048], [-2.007, 1.158, 2.048], [-8.027, 4.634, 2.048], [-10.033, 1.158, 2.048], [-4.013, 4.634, 2.048], [-6.02, 1.158, 2.048], [0.0, 4.634, 4.506], [-2.007, 1.158, 4.506], [-8.027, 4.634, 4.506], [-10.033, 1.158, 4.506], [-4.013, 4.634, 4.506], [-6.02, 1.158, 4.506], [-10.033, 5.793, 5.325], [0.0, 2.317, 5.325], [-6.02, 5.793, 5.325], [-8.027, 2.317, 5.325], [-2.007, 5.793, 5.325], [-4.013, 2.317, 5.325], [-10.009, 5.794, 7.78], [-0.035, 2.318, 7.78], [-8.015, 2.3, 7.782], [-2.029, 5.777, 7.782], [-6.002, 5.806, 7.802], [-4.04, 2.332, 7.802], [-0.012, 6.934, 8.551], [-10.033, 3.458, 8.552], [-6.051, 3.496, 8.661], [-3.995, 0.023, 8.661], [-8.005, 6.943, 8.678], [-2.038, 3.47, 8.679], [-0.019, 6.936, 10.984], [-10.034, 3.459, 10.985], [-3.936, 0.025, 11.148], [-6.119, 3.502, 11.148], [-7.974, 6.905, 11.172], [-2.081, 3.429, 11.174], [-10.052, 1.137, 11.785], [-0.003, 4.614, 11.783], [-5.962, 1.173, 12.055], [-4.096, 4.649, 12.057], [-1.897, 1.113, 12.19], [-8.159, 4.592, 12.189], [-10.828, 1.217, 14.096], [-11.246, 4.693, 14.088], [-3.075, 2.932, 14.237], [-6.97, 6.407, 14.239], [-3.065, 6.366, 14.257], [-6.979, 2.893, 14.259], [-5.096, 1.174, 14.636], [-4.949, 4.649, 14.643], [-8.717, 4.653, 14.995], [-1.327, 1.177, 14.995], [-8.524, 1.175, 15.559], [-1.518, 4.65, 15.558], [-11.047, 2.948, 15.815], [-11.045, 6.42, 15.816], [-3.358, 2.646, 16.715], [-6.687, 6.122, 16.719], [-3.349, 6.653, 16.729], [-6.694, 3.176, 16.732], [-4.733, 4.65, 17.35], [-5.31, 1.173, 17.346], [-9.092, 6.29, 17.398], [-9.097, 3.013, 17.403], [-0.95, 6.488, 17.407], [-0.956, 2.817, 17.4], [-11.118, 4.658, 18.084], [-10.968, 1.184, 18.084], [-7.428, 4.652, 18.887], [-7.562, 1.176, 18.765], [-2.487, 4.653, 18.767], [-2.616, 1.177, 18.887], [-5.021, 6.392, 19.194], [-5.03, 2.912, 19.194], [-9.369, 6.372, 19.903], [-9.364, 2.942, 19.91], [-0.681, 6.417, 19.914], [-0.676, 2.898, 19.904], [-11.088, 4.653, 20.734], [-10.996, 1.178, 20.733], [-3.068, 6.378, 20.813], [-3.07, 2.931, 20.803], [-6.977, 6.408, 20.808], [-6.979, 2.902, 20.818], [-5.019, 4.659, 21.441], [-5.03, 1.184, 21.442], [-1.516, 4.644, 22.13], [-1.417, 1.194, 22.068], [-8.631, 4.669, 22.068], [-8.531, 1.169, 22.134]]}, "structure_relaxed_in_r2scan": {"lattice_angstrom": [[0.0, 6.951, 0.0], [-12.04, 0.0, 0.0], [-4.02, 3.013, 38.32]], "species": ["Pd", "Pd", "Pd", "Pd", "Pd", "Pd", "Ge", "Ge", "Ge", "Ge", "Ge", "Ge", "Ti", "Ti", "Ti", "Ti", "Ti", "Ti", "Ge", "Ge", "Ge", "Ge", "Ge", "Ge", "Ge", "Ge", "Ge", "Ge", "Ge", "Ge", "Ge", "Ge", "Ge", "Ge", "Ge", "Ge", "Ge", "Ge", "Ge", "Ge", "Ge", "Ge", "Ge", "Ge", "Ge", "Ge", "Ge", "Ge", "Ge", "Ge", "Ge", "Ge", "Ge", "Ge", "Ge", "Ge", "Ge", "Ge", "Ge", "Ge", "Ge", "Ge", "Ge", "Ge", "Ge", "Ge", "Ge", "Ge", "Ge", "Ge", "Ge", "Ge", "Ge", "Ge", "Ge", "Ge", "Ge", "Ge", "Ge", "Ge", "Ge", "Ge", "Ge", "Ge", "Ge", "Ge", "Ge", "Ge", "Ge", "Ge", "Ge", "Ge", "Ge", "Ge", "Ge", "Ge", "Ge", "Ge", "Ge", "Ge", "Ge", "Ge", "Ge", "Ge", "Ge", "Ge", "Ge", "Ge", "Ge", "Ge", "Ge", "Ge", "Ge", "Ge", "Ge", "Ge", "Ge", "Ge", "Ti", "Ti", "Ti", "Ti", "Ti", "Ti", "Pd", "Pd", "Pd", "Pd", "Pd", "Pd", "Ge", "Ge", "Ge", "Ge", "Ge", "Ge", "Ti", "Ti", "Ti", "Ti", "Ti", "Ti", "Pd", "Pd", "Pd", "Pd", "Pd", "Pd", "Ge", "Ge", "Ge", "Ge", "Ge", "Ge", "Ti", "Ti", "Ti", "Ti", "Ti", "Ti"], "cartesian_positions_angstrom": [[-6.938, 6.882, -15.835], [-7.105, 3.416, -15.835], [-11.513, 3.685, -14.976], [-11.499, 6.616, -14.992], [-2.543, 3.14, -14.992], [-2.528, 0.209, -14.975], [-5.124, 3.426, -14.335], [-8.92, 6.902, -14.336], [-4.996, 6.856, -14.275], [-9.046, 3.381, -14.275], [-0.682, 1.671, -13.998], [-1.318, 5.146, -13.993], [-7.077, 5.15, -13.472], [-6.967, 1.674, -13.475], [-10.201, 1.509, -12.776], [-3.843, 4.984, -12.775], [-3.989, 1.815, -12.674], [-10.053, 5.29, -12.674], [-5.828, 6.902, -11.862], [-8.215, 3.424, -11.862], [-0.381, 4.811, -11.665], [-1.622, 1.336, -11.668], [-5.691, 3.464, -11.408], [-8.352, -0.011, -11.409], [-2.375, 3.617, -10.986], [-11.669, 0.141, -10.986], [-3.576, 6.716, -10.884], [-10.466, 3.239, -10.885], [-7.996, 0.017, -8.806], [-6.049, 3.491, -8.806], [-3.964, 6.954, -8.493], [-2.096, 3.498, -8.546], [-11.949, 0.022, -8.546], [-10.08, 3.479, -8.493], [-8.02, 4.668, -7.854], [-6.025, 1.192, -7.853], [-4.102, 4.618, -7.758], [-9.944, 1.143, -7.758], [-1.95, 1.17, -7.766], [-0.056, 4.646, -7.767], [-6.02, 1.158, -5.325], [-8.027, 4.634, -5.325], [-2.007, 1.158, -5.325], [-4.013, 4.634, -5.325], [-10.033, 1.158, -5.325], [0.0, 4.634, -5.325], [-4.013, 2.317, -4.506], [-6.02, 5.793, -4.506], [0.0, 2.317, -4.506], [-2.007, 5.793, -4.506], [-8.027, 2.317, -4.506], [-10.033, 5.793, -4.506], [-4.013, 2.317, -2.048], [-6.02, 5.793, -2.048], [0.0, 2.317, -2.048], [-2.007, 5.793, -2.048], [-8.027, 2.317, -2.048], [-10.033, 5.793, -2.048], [-2.007, 3.476, -1.229], [-4.013, 6.951, -1.229], [-10.033, 3.476, -1.229], [0.0, 6.951, -1.229], [-6.02, 3.476, -1.229], [-8.027, 6.951, -1.229], [-2.007, 3.476, 1.229], [-4.013, 6.951, 1.229], [-10.033, 3.476, 1.229], [0.0, 6.951, 1.229], [-6.02, 3.476, 1.229], [-8.027, 6.951, 1.229], [0.0, 4.634, 2.048], [-2.007, 1.158, 2.048], [-8.027, 4.634, 2.048], [-10.033, 1.158, 2.048], [-4.013, 4.634, 2.048], [-6.02, 1.158, 2.048], [0.0, 4.634, 4.506], [-2.007, 1.158, 4.506], [-8.027, 4.634, 4.506], [-10.033, 1.158, 4.506], [-4.013, 4.634, 4.506], [-6.02, 1.158, 4.506], [-10.033, 5.793, 5.325], [0.0, 2.317, 5.325], [-6.02, 5.793, 5.325], [-8.027, 2.317, 5.325], [-2.007, 5.793, 5.325], [-4.013, 2.317, 5.325], [-10.017, 5.783, 7.775], [-0.022, 2.308, 7.774], [-8.011, 2.287, 7.777], [-2.027, 5.763, 7.776], [-6.002, 5.785, 7.802], [-4.035, 2.309, 7.802], [-0.015, 6.921, 8.526], [-10.023, 3.444, 8.526], [-6.042, 3.468, 8.644], [-3.995, -0.008, 8.644], [-8.01, 6.924, 8.641], [-2.028, 3.448, 8.641], [-0.012, 6.926, 10.954], [-10.03, 3.449, 10.954], [-3.916, -0.002, 11.131], [-6.124, 3.473, 11.13], [-7.983, 6.883, 11.13], [-2.06, 3.407, 11.13], [-10.05, 1.125, 11.738], [0.007, 4.601, 11.734], [-5.968, 1.119, 12.039], [-4.074, 4.595, 12.042], [-1.867, 1.102, 12.156], [-8.175, 4.576, 12.155], [-10.728, 1.209, 14.067], [-11.348, 4.685, 14.06], [-3.093, 2.943, 14.262], [-6.949, 6.417, 14.26], [-3.061, 6.395, 14.275], [-6.983, 2.921, 14.273], [-5.116, 1.201, 14.611], [-4.927, 4.676, 14.618], [-8.713, 4.678, 14.953], [-1.33, 1.202, 14.953], [-8.47, 1.186, 15.598], [-1.568, 4.661, 15.595], [-11.036, 2.947, 15.784], [-11.048, 6.416, 15.784], [-3.403, 2.63, 16.77], [-6.641, 6.102, 16.769], [-3.397, 6.721, 16.766], [-6.648, 3.25, 16.764], [-4.652, 4.673, 17.409], [-5.398, 1.198, 17.383], [-9.079, 6.275, 17.369], [-9.079, 3.059, 17.372], [-0.965, 6.532, 17.373], [-0.964, 2.802, 17.369], [-11.184, 4.669, 18.048], [-10.901, 1.193, 18.044], [-7.346, 4.666, 18.883], [-7.634, 1.196, 18.803], [-2.415, 4.672, 18.803], [-2.691, 1.191, 18.879], [-5.022, 6.422, 19.268], [-5.026, 2.911, 19.269], [-9.413, 6.125, 19.884], [-9.404, 3.213, 19.886], [-0.638, 6.687, 19.888], [-0.629, 2.652, 19.885], [-11.341, 4.671, 20.709], [-10.737, 1.195, 20.7], [-3.045, 6.405, 20.843], [-3.04, 2.942, 20.823], [-7.004, 6.418, 20.825], [-6.999, 2.928, 20.845], [-5.007, 4.67, 21.534], [-5.038, 1.195, 21.544], [-1.547, 4.665, 22.129], [-1.428, 1.209, 22.132], [-8.616, 4.685, 22.134], [-8.495, 1.189, 22.13]]}}, {"contact_face": "(10-10)", "contact_strains_percent": [6.5, -6.4], "area_angstrom2": 97.6, "formula": "Ge126Pd28Ti30", "electron_barrier_eV": 0.65, "hole_barrier_eV": 0.0, "interface_energy_J_per_m2": 0.92, "k_mesh": [4, 2, 1], "largest_force_eV_per_angstrom": 0.055, "relaxation_settled": true, "thickest_mixed_layer_angstrom": 0.2, "contact_atoms": 86, "contact_atoms_over_3.6_angstrom_from_the_semiconductors": 57, "structure_from_the_learned_potential": {"lattice_angstrom": [[0.0, 6.951, 0.0], [-14.047, -3.476, 0.0], [-3.006, -0.324, 37.21]], "species": ["Ti", "Ti", "Ti", "Ti", "Ge", "Ge", "Ge", "Ge", "Pd", "Pd", "Pd", "Pd", "Ge", "Pd", "Pd", "Pd", "Ti", "Ti", "Pd", "Ti", "Ti", "Ge", "Ge", "Ge", "Ge", "Ge", "Ti", "Ge", "Ge", "Ge", "Ge", "Ge", "Ge", "Ge", "Ge", "Ge", "Ge", "Ge", "Ge", "Ge", "Ge", "Ge", "Ge", "Ge", "Ge", "Ge", "Ge", "Ge", "Ge", "Ge", "Ge", "Ge", "Ge", "Ge", "Ge", "Ge", "Ge", "Ge", "Ge", "Ge", "Ge", "Ge", "Ge", "Ge", "Ge", "Ge", "Ge", "Ge", "Ge", "Ge", "Ge", "Ge", "Ge", "Ge", "Ge", "Ge", "Ge", "Ge", "Ge", "Ge", "Ge", "Ge", "Ge", "Ge", "Ge", "Ge", "Ge", "Ge", "Ge", "Ge", "Ge", "Ge", "Ge", "Ge", "Ge", "Ge", "Ge", "Ge", "Ge", "Ge", "Ge", "Ge", "Ge", "Ge", "Ge", "Ge", "Ge", "Ge", "Ge", "Ge", "Ge", "Ge", "Ge", "Ge", "Ge", "Ge", "Ge", "Ge", "Ge", "Ge", "Ge", "Ti", "Ge", "Ge", "Ge", "Ge", "Ge", "Ti", "Ti", "Ti", "Pd", "Ti", "Pd", "Pd", "Pd", "Ge", "Pd", "Pd", "Pd", "Pd", "Ge", "Ge", "Ge", "Ge", "Ti", "Ti", "Ti", "Ti", "Ti", "Ti", "Ti", "Ti", "Ge", "Ge", "Ge", "Ge", "Pd", "Pd", "Pd", "Pd", "Pd", "Pd", "Pd", "Pd", "Ge", "Ge", "Ge", "Ge", "Ti", "Ti", "Ti", "Ti", "Pd", "Pd", "Pd", "Pd", "Ge", "Ge", "Ge", "Ge", "Ti", "Ti", "Ti", "Ti"], "cartesian_positions_angstrom": [[-2.97, 1.915, -15.184], [-9.84, -1.559, -15.368], [-2.77, 5.373, -15.284], [-9.907, 1.876, -14.982], [-7.789, 3.617, -14.794], [-7.783, 0.202, -14.792], [-0.761, 3.598, -14.788], [-0.774, 0.185, -14.733], [-12.232, 0.427, -14.355], [-5.227, 3.33, -14.368], [-5.279, 0.531, -14.302], [-12.273, 3.316, -14.218], [-4.364, 5.401, -13.288], [-9.631, 3.866, -13.041], [-2.606, 3.447, -12.995], [-9.518, -0.162, -12.959], [-7.099, -1.579, -12.924], [-0.062, 1.943, -12.852], [-2.533, 0.522, -12.901], [-0.269, 5.301, -12.82], [-7.246, 1.963, -12.778], [-11.569, -1.553, -12.847], [-11.096, 1.826, -12.454], [-4.582, 2.014, -12.197], [-2.642, 5.509, -11.252], [-12.715, 0.291, -11.182], [-5.136, -0.357, -11.157], [-0.341, 0.104, -11.008], [-7.868, 0.159, -11.017], [-6.136, 3.895, -10.988], [-1.343, 3.04, -10.907], [-8.714, 3.017, -10.92], [-4.009, 0.008, -8.79], [-12.072, 0.022, -8.742], [-9.881, 3.427, -8.705], [-0.033, -0.003, -8.594], [-8.014, -0.0, -8.591], [-5.981, 3.5, -8.569], [-1.98, 3.435, -8.556], [-11.992, -2.323, -7.904], [-10.046, 1.14, -7.818], [-5.986, 1.152, -7.791], [-3.988, 4.693, -7.795], [-14.03, 1.148, -7.766], [-2.052, 1.119, -7.765], [-7.985, 4.646, -7.749], [-8.027, 4.634, -5.325], [-4.013, 4.634, -5.325], [-6.02, 1.158, -5.325], [0.0, 4.634, -5.325], [-2.007, 1.158, -5.325], [-10.033, 1.158, -5.325], [-12.04, -2.317, -5.325], [-6.02, -1.158, -4.506], [-2.007, 5.793, -4.506], [-4.013, 2.317, -4.506], [-12.04, 2.317, -4.506], [0.0, 2.317, -4.506], [-8.027, 2.317, -4.506], [-10.033, -1.158, -4.506], [-6.02, -1.158, -2.048], [-2.007, 5.793, -2.048], [-4.013, 2.317, -2.048], [-12.04, 2.317, -2.048], [0.0, 2.317, -2.048], [-8.027, 2.317, -2.048], [-10.033, -1.158, -2.048], [-4.013, 0.0, -1.229], [0.0, 6.951, -1.229], [-2.007, 3.476, -1.229], [-10.033, 3.476, -1.229], [-12.04, 0.0, -1.229], [-6.02, 3.476, -1.229], [-8.027, 0.0, -1.229], [-4.013, 0.0, 1.229], [0.0, 6.951, 1.229], [-2.007, 3.476, 1.229], [-10.033, 3.476, 1.229], [-12.04, 0.0, 1.229], [-6.02, 3.476, 1.229], [-8.027, 0.0, 1.229], [-2.007, 1.158, 2.048], [-12.04, -2.317, 2.048], [0.0, 4.634, 2.048], [-8.027, 4.634, 2.048], [-10.033, 1.158, 2.048], [-4.013, 4.634, 2.048], [-6.02, 1.158, 2.048], [-2.007, 1.158, 4.506], [-12.04, -2.317, 4.506], [0.0, 4.634, 4.506], [-8.027, 4.634, 4.506], [-10.033, 1.158, 4.506], [-4.013, 4.634, 4.506], [-6.02, 1.158, 4.506], [0.0, 2.317, 5.325], [-10.033, -1.158, 5.325], [-12.04, 2.317, 5.325], [-6.02, -1.158, 5.325], [-8.027, 2.317, 5.325], [-2.007, 5.793, 5.325], [-4.013, 2.317, 5.325], [-3.977, 2.308, 7.747], [-12.088, 2.359, 7.766], [-10.022, -1.147, 7.768], [-14.026, -1.215, 7.795], [-1.979, 5.804, 7.785], [-6.042, -1.138, 7.816], [-7.992, 2.328, 7.907], [-12.021, 0.043, 8.555], [-1.974, 3.456, 8.563], [-4.01, 0.001, 8.585], [-10.078, 3.481, 8.606], [-5.875, 3.526, 8.698], [-8.069, -0.019, 8.748], [-14.051, 3.467, 8.778], [-4.701, 3.926, 10.908], [-11.417, 0.431, 10.912], [-2.148, 3.08, 10.979], [-3.879, -0.169, 11.005], [-10.37, 3.379, 11.02], [-1.15, 0.356, 11.124], [-8.728, -0.296, 11.185], [-12.701, -2.023, 11.31], [-0.608, 4.958, 12.211], [-7.104, 5.141, 12.491], [-7.604, 1.568, 12.816], [-3.276, 5.004, 12.791], [-10.339, -1.807, 12.827], [-10.146, 1.546, 12.853], [-12.61, 2.969, 12.946], [-3.15, 1.602, 12.898], [-5.541, 0.171, 12.937], [-12.681, 0.077, 13.012], [-5.655, 3.116, 13.026], [-0.47, 1.594, 13.226], [-8.269, 3.647, 14.245], [-1.274, 6.449, 14.308], [-1.218, 3.648, 14.383], [-8.238, -0.417, 14.37], [-10.823, 3.316, 14.737], [-10.822, -0.12, 14.795], [-3.801, -0.163, 14.786], [-3.805, 3.323, 14.797], [-5.888, 5.084, 15.07], [-12.881, -1.889, 15.134], [-5.979, 1.571, 15.25], [-12.9, 1.574, 15.343], [-9.485, -1.897, 16.297], [-2.315, 1.585, 16.157], [-9.291, 1.609, 16.167], [-2.454, 5.057, 16.371], [-7.337, 3.383, 16.623], [-0.317, 6.809, 16.644], [-7.342, -0.204, 16.696], [-0.299, 3.298, 16.704], [-4.836, 3.328, 17.093], [-11.812, 3.521, 17.103], [-4.829, -0.159, 17.082], [-11.804, -0.373, 17.141], [-8.911, 3.503, 18.578], [-1.855, -0.238, 18.635], [-8.938, -0.338, 18.619], [-1.892, 3.402, 18.631], [-3.866, 5.069, 18.71], [-10.933, -1.915, 18.952], [-3.603, 1.57, 18.461], [-10.669, 1.593, 18.349], [-6.564, 5.06, 18.625], [-13.735, -1.918, 18.674], [-6.725, 1.584, 18.57], [-13.618, 1.594, 18.543], [-4.756, 3.075, 20.091], [-11.832, 3.021, 20.117], [-4.765, 0.094, 20.125], [-11.803, 0.131, 20.108], [-7.299, 3.324, 20.504], [-0.303, 6.726, 20.616], [-7.316, -0.159, 20.549], [-0.284, 3.375, 20.534], [-2.444, 5.062, 20.929], [-9.315, -1.897, 21.087], [-2.254, 1.562, 21.03], [-9.377, 1.59, 20.796]]}, "structure_relaxed_in_r2scan": {"lattice_angstrom": [[0.0, 6.951, 0.0], [-14.047, -3.476, 0.0], [-3.004, -0.315, 37.197]], "species": ["Ti", "Ti", "Ti", "Ti", "Ge", "Ge", "Ge", "Ge", "Pd", "Pd", "Pd", "Pd", "Ge", "Pd", "Pd", "Pd", "Ti", "Ti", "Pd", "Ti", "Ti", "Ge", "Ge", "Ge", "Ge", "Ge", "Ti", "Ge", "Ge", "Ge", "Ge", "Ge", "Ge", "Ge", "Ge", "Ge", "Ge", "Ge", "Ge", "Ge", "Ge", "Ge", "Ge", "Ge", "Ge", "Ge", "Ge", "Ge", "Ge", "Ge", "Ge", "Ge", "Ge", "Ge", "Ge", "Ge", "Ge", "Ge", "Ge", "Ge", "Ge", "Ge", "Ge", "Ge", "Ge", "Ge", "Ge", "Ge", "Ge", "Ge", "Ge", "Ge", "Ge", "Ge", "Ge", "Ge", "Ge", "Ge", "Ge", "Ge", "Ge", "Ge", "Ge", "Ge", "Ge", "Ge", "Ge", "Ge", "Ge", "Ge", "Ge", "Ge", "Ge", "Ge", "Ge", "Ge", "Ge", "Ge", "Ge", "Ge", "Ge", "Ge", "Ge", "Ge", "Ge", "Ge", "Ge", "Ge", "Ge", "Ge", "Ge", "Ge", "Ge", "Ge", "Ge", "Ge", "Ge", "Ge", "Ge", "Ge", "Ge", "Ti", "Ge", "Ge", "Ge", "Ge", "Ge", "Ti", "Ti", "Ti", "Pd", "Ti", "Pd", "Pd", "Pd", "Ge", "Pd", "Pd", "Pd", "Pd", "Ge", "Ge", "Ge", "Ge", "Ti", "Ti", "Ti", "Ti", "Ti", "Ti", "Ti", "Ti", "Ge", "Ge", "Ge", "Ge", "Pd", "Pd", "Pd", "Pd", "Pd", "Pd", "Pd", "Pd", "Ge", "Ge", "Ge", "Ge", "Ti", "Ti", "Ti", "Ti", "Pd", "Pd", "Pd", "Pd", "Ge", "Ge", "Ge", "Ge", "Ti", "Ti", "Ti", "Ti"], "cartesian_positions_angstrom": [[-2.995, 1.91, -15.14], [-9.855, -1.548, -15.333], [-2.773, 5.385, -15.263], [-9.915, 1.863, -14.996], [-7.788, 3.589, -14.766], [-7.795, 0.205, -14.761], [-0.774, 3.579, -14.795], [-0.778, 0.206, -14.732], [-12.194, 0.404, -14.369], [-5.216, 3.305, -14.362], [-5.281, 0.496, -14.295], [-12.251, 3.295, -14.214], [-4.347, 5.384, -13.277], [-9.63, 3.853, -13.052], [-2.598, 3.445, -12.988], [-9.508, -0.155, -12.937], [-7.105, -1.592, -12.907], [-0.073, 1.933, -12.872], [-2.509, 0.492, -12.871], [-0.275, 5.293, -12.856], [-7.263, 1.955, -12.716], [-11.55, -1.562, -12.831], [-11.096, 1.805, -12.491], [-4.592, 1.968, -12.216], [-2.636, 5.482, -11.242], [-12.721, 0.343, -11.143], [-5.055, -0.381, -11.122], [-0.333, 0.051, -11.02], [-7.814, 0.086, -10.992], [-6.176, 3.925, -10.967], [-1.316, 3.079, -10.918], [-8.747, 3.054, -10.904], [-4.022, 0.039, -8.749], [-12.073, 0.044, -8.711], [-9.891, 3.456, -8.689], [-0.056, 0.011, -8.596], [-8.015, 0.005, -8.57], [-5.99, 3.511, -8.547], [-1.988, 3.47, -8.564], [-12.008, -2.315, -7.912], [-10.041, 1.157, -7.816], [-6.0, 1.162, -7.776], [-3.996, 4.71, -7.787], [-14.037, 1.162, -7.762], [-2.056, 1.142, -7.762], [-7.989, 4.65, -7.735], [-8.027, 4.634, -5.325], [-4.013, 4.634, -5.325], [-6.02, 1.158, -5.325], [0.0, 4.634, -5.325], [-2.007, 1.158, -5.325], [-10.033, 1.158, -5.325], [-12.04, -2.317, -5.325], [-6.02, -1.158, -4.506], [-2.007, 5.793, -4.506], [-4.013, 2.317, -4.506], [-12.04, 2.317, -4.506], [0.0, 2.317, -4.506], [-8.027, 2.317, -4.506], [-10.033, -1.158, -4.506], [-6.02, -1.158, -2.048], [-2.007, 5.793, -2.048], [-4.013, 2.317, -2.048], [-12.04, 2.317, -2.048], [0.0, 2.317, -2.048], [-8.027, 2.317, -2.048], [-10.033, -1.158, -2.048], [-4.013, 0.0, -1.229], [0.0, 6.951, -1.229], [-2.007, 3.476, -1.229], [-10.033, 3.476, -1.229], [-12.04, 0.0, -1.229], [-6.02, 3.476, -1.229], [-8.027, 0.0, -1.229], [-4.013, 0.0, 1.229], [0.0, 6.951, 1.229], [-2.007, 3.476, 1.229], [-10.033, 3.476, 1.229], [-12.04, 0.0, 1.229], [-6.02, 3.476, 1.229], [-8.027, 0.0, 1.229], [-2.007, 1.158, 2.048], [-12.04, -2.317, 2.048], [0.0, 4.634, 2.048], [-8.027, 4.634, 2.048], [-10.033, 1.158, 2.048], [-4.013, 4.634, 2.048], [-6.02, 1.158, 2.048], [-2.007, 1.158, 4.506], [-12.04, -2.317, 4.506], [0.0, 4.634, 4.506], [-8.027, 4.634, 4.506], [-10.033, 1.158, 4.506], [-4.013, 4.634, 4.506], [-6.02, 1.158, 4.506], [0.0, 2.317, 5.325], [-10.033, -1.158, 5.325], [-12.04, 2.317, 5.325], [-6.02, -1.158, 5.325], [-8.027, 2.317, 5.325], [-2.007, 5.793, 5.325], [-4.013, 2.317, 5.325], [-3.98, 2.302, 7.736], [-12.087, 2.334, 7.762], [-10.03, -1.16, 7.764], [-14.026, -1.224, 7.787], [-1.988, 5.799, 7.773], [-6.032, -1.158, 7.814], [-7.993, 2.312, 7.921], [-12.02, 0.013, 8.576], [-1.978, 3.449, 8.53], [-4.007, -0.007, 8.571], [-10.087, 3.466, 8.599], [-5.874, 3.501, 8.696], [-8.063, -0.052, 8.719], [-14.05, 3.445, 8.742], [-4.706, 3.89, 10.91], [-11.357, 0.384, 10.938], [-2.195, 3.044, 10.942], [-3.818, -0.134, 10.994], [-10.374, 3.416, 11.023], [-1.069, 0.359, 11.098], [-8.721, -0.425, 11.146], [-12.695, -2.006, 11.262], [-0.612, 4.984, 12.227], [-7.051, 5.161, 12.559], [-7.568, 1.586, 12.737], [-3.278, 5.021, 12.786], [-10.353, -1.795, 12.848], [-10.128, 1.57, 12.887], [-12.585, 2.992, 12.898], [-3.124, 1.613, 12.887], [-5.506, 0.179, 12.937], [-12.668, 0.067, 12.999], [-5.628, 3.134, 13.052], [-0.437, 1.619, 13.206], [-8.224, 3.667, 14.256], [-1.227, 6.48, 14.318], [-1.188, 3.682, 14.389], [-8.181, -0.391, 14.371], [-10.803, 3.317, 14.725], [-10.807, -0.108, 14.789], [-3.797, -0.11, 14.78], [-3.807, 3.309, 14.796], [-5.848, 5.109, 15.151], [-12.862, -1.9, 15.12], [-6.096, 1.57, 15.194], [-12.929, 1.581, 15.255], [-9.502, -1.885, 16.274], [-2.256, 1.597, 16.132], [-9.3, 1.617, 16.165], [-2.519, 5.07, 16.287], [-7.352, 3.392, 16.646], [-0.294, 6.802, 16.652], [-7.347, -0.195, 16.715], [-0.283, 3.314, 16.695], [-4.829, 3.118, 17.1], [-11.782, 3.526, 17.099], [-4.808, 0.069, 17.094], [-11.794, -0.364, 17.133], [-8.979, 3.551, 18.592], [-1.909, -0.443, 18.612], [-9.001, -0.375, 18.614], [-1.934, 3.619, 18.603], [-4.022, 5.071, 18.643], [-11.022, -1.902, 18.981], [-3.391, 1.582, 18.559], [-10.673, 1.598, 18.342], [-6.605, 5.064, 18.607], [-13.796, -1.909, 18.652], [-6.788, 1.593, 18.589], [-13.583, 1.602, 18.532], [-4.787, 3.047, 20.066], [-11.825, 3.009, 20.127], [-4.786, 0.125, 20.101], [-11.791, 0.171, 20.108], [-7.322, 3.346, 20.504], [-0.314, 6.724, 20.593], [-7.34, -0.161, 20.538], [-0.289, 3.386, 20.502], [-2.506, 5.069, 20.955], [-9.345, -1.894, 21.117], [-2.254, 1.566, 21.03], [-9.372, 1.594, 20.814]]}}], "notes_on_the_results": {"notes": ["at hole barriers under 0.02 eV the Fermi level is inside r²SCAN's own valence band, whose holes may hold the barrier up", "the search could add or remove atoms at the chemical potentials given, as if from a reservoir, and the interface energy includes what that gained; had the two crystals been their only source, with pure elements left over, the same cells would give 1.21 J/m², or less if those elements reacted in turn"]}, "run_times": ["structure search with the learned potential PET-MAD, 3 runs (89 to 184 atoms): 309 to 883 s each on 16 vCPUs (AMD EPYC).", "r²SCAN relaxation in our DFT code, 2 runs (89 to 160 atoms): 76 to 295 s each on 16 vCPUs (AMD EPYC).", "r²SCAN single point in our DFT code (89 atoms): 304 s on 16 vCPUs (AMD EPYC).", "r²SCAN single point in our DFT code (160 atoms): 206 s on 16 vCPUs (AMD EPYC).", "r²SCAN relaxation in our DFT code (184 atoms): 193 s on 60 vCPUs (Intel Xeon).", "r²SCAN single point in our DFT code (184 atoms): 150 s on 60 vCPUs (AMD EPYC)."]}